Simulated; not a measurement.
{"formula": "Rb4Cd3SnBr12", "space_group": "Im-3m", "property": "electric field gradients and quadrupole couplings", "method": {"name": "r²SCAN+rVV10", "program": "dft", "known_error": "In our tests on 74 crystals, 83 quadrupole couplings of various elements lay typically 10% from the measured ones, and within 25% four times in five, though small ones can be far off."}, "notes": ["The gradients are for atoms at rest. Vzz is the tensor's principal value of largest size. A coupling is the size of eQVzz/h, for the isotope's tabulated quadrupole moment Q (Stone, IAEA, INDC(NDS)-0833, 2021). A site's number counts its element's sites in the structure's order.", "Spin–orbit coupling is left out, which can move the gradients at and beside Sn. In our tests it moved some heavy elements' by next to nothing, and Bi's in Bi₂Se₃ by over half.", "The remaining notes are on the crystal's structure and ground state.", "The gap of a halide in r²SCAN+rVV10 is typically 25 to 35% too narrow, by our tests."], "values": {"sites": {"Rb": {"Vzz_1e21_V_per_m2": 0.58, "asymmetry": 0.0, "isotope": "87Rb", "quadrupole_coupling_size_MHz": 1.86, "highest_NQR_line_MHz": 0.93}, "Cd": {"Vzz_1e21_V_per_m2": -2.53, "asymmetry": 0.0}, "Sn": {"Vzz_1e21_V_per_m2": 0.0}, "Br1": {"Vzz_1e21_V_per_m2": 25.6, "asymmetry": 0.0, "Vzz_axis": "along ⟨100⟩ (towards a neighbouring Cd)", "isotope": "79Br", "quadrupole_coupling_size_MHz": 191, "highest_NQR_line_MHz": 95.5}, "Br2": {"Vzz_1e21_V_per_m2": 26.0, "asymmetry": 0.0, "Vzz_axis": "along ⟨100⟩ (along its bonds to Cd and Sn)", "isotope": "79Br", "quadrupole_coupling_size_MHz": 194, "highest_NQR_line_MHz": 96.9}}}, "structure": {"cell": {"a": 11.063}, "sites": [["Rb", "8c", 0.25, 0.25, 0.25], ["Cd", "6b", 0, 0.5, 0.5], ["Sn", "2a", 0, 0, 0], ["Br", "12d", 0.25, 0, 0.5], ["Br", "12e", 0.2567, 0, 0]], "relaxed_in": "r²SCAN+rVV10", "starting_structure": "a calculated one from the Alexandria database"}, "ground_state": {"method": "r²SCAN+rVV10", "program": "dft", "energy_above_hull_meV_per_atom": 51, "magnetic_order": "none"}, "notes_on_the_results": {"notes": ["By Löwdin's projections, Br1's p orbital along the axis of Vzz holds 1.79 electrons, and the two across it 1.96 each on average; Br2's p orbital along the axis of Vzz holds 1.70 electrons, and the two across it 1.94 each on average. These counts move charge from anions to cations, so they compare only between sites with like neighbours, and to about 0.03 electron. In our tests such counts followed large changes of a gradient, but not always those of about 10%."]}, "run_times": {"this_property": ["r²SCAN+rVV10 single point with electric field gradients (20 atoms, 4×4×4 k-mesh): 33 s on 4 vCPUs (Intel Xeon).", "r²SCAN+rVV10 single point (20 atoms, 4×4×4 k-mesh): 42 s on 4 vCPUs (Intel Xeon).", "Together these used 5.0 vCPU-minutes."]}}